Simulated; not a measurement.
{"formula": "TiNi2Pd3", "space_group": "Cmmm", "property": "magnetic ordering temperature, exchange couplings and magnons", "method": {"name": "r²SCAN linear response, with a classical Monte Carlo", "program": "The DFT code and UppASD 6.0.2"}, "notes": ["The spins are turned slightly, with all the electrons free to relax, and the energy is mapped on E = −Σ J e·e over pairs of unit vectors, so a positive J favours parallel spins.", "The Curie–Weiss temperature is much rougher than an ordering temperature, and can have the wrong sign where couplings compete.", "A coupling's neighbours are the number of such pairs that an atom of its first site has, on average.", "The remaining notes are on the crystal's structure and ground state.", "r²SCAN can give a metal moments that are too large, or that the real one lacks, and can choose the wrong order."], "caution": "Some of these results are doubtful; see the notes after them.", "structure": {"cell": {"a": 3.839, "b": 11.417, "c": 3.682}, "sites": [["Ti", "2a", 0, 0, 0], ["Ni", "4i", 0, 0.3368, 0], ["Pd", "2c", 0.5, 0, 0.5], ["Pd", "4j", 0, 0.1687, 0.5]], "relaxed_in": "r²SCAN", "starting_structure": "a calculated one from the Alexandria database"}, "values": {"curie_temperature_K": 107, "mean_field_temperature_K": 144, "curie_weiss_temperature_K": 144, "model_keeps_the_order": true, "magnon_bandwidth_meV": 332, "spin_wave_stiffness_meV_Å2": 465, "exchange_stiffness_pJ_per_m": 2.3, "mean_spins_with_what_they_induce_μB": {"Ni": 0.5}, "chief_couplings": [{"pair": "Ni–Ni", "distance_Å": 2.76, "neighbours": 2, "J_meV": 9.3}, {"pair": "Ni–Ni", "distance_Å": 3.68, "neighbours": 2, "J_meV": -2.3}, {"pair": "Ni–Ni", "distance_Å": 3.73, "neighbours": 1, "J_meV": -1.9}, {"pair": "Ni–Ni", "distance_Å": 3.84, "neighbours": 2, "J_meV": -0.9}, {"pair": "Ni–Ni", "distance_Å": 4.6, "neighbours": 4, "J_meV": 3.0}, {"pair": "Ni–Ni", "distance_Å": 5.24, "neighbours": 2, "J_meV": 4.8}, {"pair": "Ni–Ni", "distance_Å": 5.35, "neighbours": 2, "J_meV": 1.2}]}, "ground_state": {"method": "r²SCAN", "program": "dft", "energy_above_hull_meV_per_atom": 95, "magnetic_order": "ferromagnetic", "kind_of_order_is_decided_in_this_method": false}, "notes_on_the_results": {"notes": ["In this calculation it is a metal. The moment on Ti (0.16 μB) counts as induced, and not as a spin. Induced moments are by Hirshfeld's partitioning.", "All of one atom's couplings add up to: Ni +37.1 meV. The model fades them out between 12 and 24 Å, and each sum is of the faded ones, though the chief couplings are given whole.", "In the model this order is stable against every small turn, so no spiral, canting or other order lies lower.", "Moments this small change their size as they turn, which the model leaves out, so the temperatures may be wrong by a factor of two or more. Couplings that oppose this order cancel 36% of those that favour it. The Monte Carlo's figure is sensitive to errors in that share.", "The magnons are from linear spin-wave theory without anisotropy. Their stiffness is the geometric mean of three principal values that run from 180 to 830 meV Å². The higher magnons would be broadened by the electrons' spin flips. The model holds these small moments at a fixed size, so its magnons may be far off.", "The response is on a k-mesh of 1,500 points, with a smearing of 0.1 eV.", "A metal's distant couplings converge slowly. In our test on 142 metals of up to 16 atoms, by the force theorem, a k-mesh 1.5 times as fine, with the couplings faded out by 36 Å, changed the mean-field temperature by a median 1%. It changed those stiffnesses and magnon speeds that we would give as values by a median 3%, and one in ten by over 14%, and it reversed the order's stability against small turns in 9 of the metals.", "The remaining notes are on the crystal's structure and ground state.", "The magnetic order is undecided, since the lowest states are too close to rank with confidence."]}, "run_times": {"this_property": ["r²SCAN single point (6 atoms, 200 k-points, spin-polarised, light settings): 11 s on 4 vCPUs (Intel Xeon).", "r²SCAN single point with exchange couplings (6 atoms, 1,500 k-points, spin-polarised): 6.3 min on 8 vCPUs (Intel Xeon).", "UppASD, classical Heisenberg Monte Carlo temperature scan with the model's ground state and spin waves (2 spins and 1,416 couplings per cell, supercells of some thousands of spins): 5.0 min on 4 vCPUs (AMD EPYC).", "Together these used 71 vCPU-minutes."]}}